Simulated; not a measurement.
{"formula": "CaLa2In2", "space_group": "P4/mbm", "property": "orbital make-up of the electronic states", "method": {"name": "r²SCAN, with Löwdin's projections of the states", "program": "our DFT code", "known_error": "In our tests on 61 crystals, our DFT code and VASP agreed within 0.05 eV on a centre and 1 point on a share nine times in ten, but another choice of orbitals often changes a share by 10 to 60% of itself, and typically moves a centre by 0.1 eV, or by 0.3 for an early metal's d and 0.7 for a metal's p."}, "notes": ["Our DFT code projects the states on free atoms' orbitals, made orthogonal by Löwdin's method, and our own script averages over energy, so counts and shares are approximate.", "A shell's centre is the mean energy of the middle 80% of its filled states, over all its element's atoms, and its marks are the means around their 10% and 90% points. Its count includes its share of the bonds, so a formally empty shell has one too.", "Energies are from the Fermi level, and states are counted down to −12 eV, or −17 for La 5d, In 5s and In 5p. A shell may have gaps between its marks, so its centre is a mean and needn't be a level. Weight in a distant band can pull a mark far out, and the centre too.", "Densities of states are of both spins, and are converged to about 5%, except beside narrow peaks and in dips. Those at the Fermi level are averaged over about 0.1 eV, so beside a steep edge they take in its tail.", "The rest of the states lies in shells that aren't named, such as most elements' outer s, or in no orbital, as between the atoms. Most metals' empty p shells aren't projected on, so their neighbours' counts and shares take in part of that weight.", "The empty d shell of Ca is projected on for the shares, and not for the counts.", "The d shells of Ca and La are wide enough to take in part of the neighbours' states, so their weight in the filled states and at the Fermi level can be too high.", "The f shell of La is empty in the free atom, so its count is mixed in from other states, and its weight in the filled states and at the Fermi level depends much on the projection.", "These states are calculated without spin–orbit coupling, which would split In 5p.", "The remaining notes are on the crystal's structure and ground state.", "r²SCAN can give a metal moments that are too large, or that the real one lacks, and can choose the wrong order."], "values": {"filled_shells": {"La 5d": {"electrons_per_atom": 2.1, "centre_eV": -1.17, "lower_mark_eV": -4.5, "upper_mark_eV": -0.2}, "La 4f": {"electrons_per_atom": 0.1, "centre_eV": -0.63, "lower_mark_eV": -2.7, "upper_mark_eV": -0.1}, "In 5s": {"electrons_per_atom": 1.2, "centre_eV": -5.07, "lower_mark_eV": -6.1, "upper_mark_eV": -3.4}, "In 5p": {"electrons_per_atom": 2.5, "centre_eV": -1.01, "lower_mark_eV": -3.1, "upper_mark_eV": -0.2}}, "states_at_the_fermi_level_per_eV_per_atom": 0.74, "mean_states_per_eV_per_atom_in_ranges_from_the_fermi_level": {"−1.5 to 0 eV": 1.01, "−0.3 to 0 eV": 1.13, "0 to 0.3 eV": 0.58, "0 to 1.5 eV": 0.95}, "shares_at_the_fermi_level_percent": {"La 5d": 47, "In 5p": 34, "Ca 3d": 10, "La 4f": 4, "the rest": 4}, "states_at_the_fermi_level_per_eV_per_atom_of_its_element": {"Ca 3d": 0.36, "La 5d": 0.88, "La 4f": 0.082, "In 5s": 0.006, "In 5p": 0.63}}, "structure": {"cell": {"a": 8.631, "c": 4.538}, "sites": [["Ca", "2a", 0, 0, 0], ["La", "4h", 0.1727, 0.6727, 0.5], ["In", "4g", 0.3768, 0.8768, 0]], "relaxed_in": "r²SCAN", "starting_structure": "a calculated one from the Alexandria database"}, "ground_state": {"method": "r²SCAN", "program": "our DFT code", "energy_above_hull_meV_per_atom": 49, "magnetic_order": "ferromagnetic", "kind_of_order_is_decided_in_this_method": false}, "notes_on_the_results": {"notes": ["Within 1.5 eV of the Fermi level the density of states, per eV and atom and averaged over about 0.1 eV, is highest (1.79) at −0.40 eV. It stays above half of that from −0.83 to −0.08 eV. Within 1.5 eV of the Fermi level it is lowest (0.50) at the lower end of that range."]}, "run_times": {"this_property": ["Our DFT code, r²SCAN single point with density of states, 2 runs (10 atoms, 128 k-points, 960-point k-mesh for the density of states, spin-polarised): 58 to 60 s each on 16 vCPUs (AMD EPYC).", "Of these, the runs added for the analysis of the shells (methods run: r²SCAN) used 16 vCPU-minutes.", "Of these, the runs added for the analysis of the Fermi level (methods run: r²SCAN) used 15 vCPU-minutes.", "A calculation may also rest on runs that weren't added for it."]}}